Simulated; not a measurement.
{"formula": "YbFeTeO6", "space_group": "P-31c", "property": "relaxed structure and formation energy", "method": {"name": "r²SCAN+U (U = 2.5 eV on Fe)", "program": "dft", "known_error": "On oxides and halides with a U in our tests, it missed measured formation enthalpies by 0.03 eV per atom and volumes by 1% on average."}, "notes": ["A learned potential took the relaxation's first steps, and DFT finished it. No distortion of lower symmetry was looked for, except any that an order of spins or orbitals brings, so the crystal may be unstable against one.", "The values with spin–orbit coupling rest on a further run, with no atom moved and the spins started along c. All the others leave it out.", "The hull is built from a list of measured and predicted phases of these elements, in the same method. Most of those were relaxed by a learned potential and then loosely by DFT, which in a few left the potential's cell as it was.", "The energies of the metals with a U, and of O₂, F₂ and Cl₂, each have a shift that is fitted to measured formation enthalpies.", "The formation energy is relative to fcc Yb, Fe's fitted energy, trigonal Te and O₂'s fitted energy.", "Our list of phases has no other structure of this formula, so none was compared.", "r²SCAN binds trivalent Yb too weakly, by about 0.6 eV for each Yb atom beyond its usual error, and divalent YbCl₂ by 0.4, in our tests against measurement. It also puts Yb's filled 4f levels too high, which narrows the gap of a compound of divalent Yb or closes it.", "Beside the open 4f shell of trivalent Ce, Eu or Yb, the gap in r²SCAN+U usually opens at the 4f levels, and was 4 to 8 times too narrow in our tests on five oxides.", "r²SCAN+U can choose the wrong magnetic order, or give one to a crystal that really has none."], "caution": "Some of these results are doubtful; see the notes after them.", "structure": {"cell": {"a": 5.156, "c": 9.512}, "sites": [["Yb", "2b", 0, 0, 0], ["Fe", "2c", "1/3", "2/3", 0.25], ["Te", "2d", "2/3", "1/3", 0.25], ["O", "12i", 0.0141, 0.3656, 0.6375]], "relaxed_in": "r²SCAN+U (U = 2.5 eV on Fe)", "before_relaxation": {"source": "a guess, made by putting other elements into another crystal's structure, and relaxing or resizing it with learned potentials", "space_group": "P-31c", "cell": {"a": 5.081, "c": 9.565}, "sites": [["Yb", "2b", 0, 0, 0], ["Fe", "2c", "1/3", "2/3", 0.25], ["Te", "2d", "2/3", "1/3", 0.25], ["O", "12i", 0.0055, 0.3632, 0.6386]]}}, "values": {"formation_energy_eV_per_atom": -2.062, "energy_above_hull_meV_per_atom": 2, "band_gap_eV": 0.48, "gap_is_direct": true, "least_direct_gap_eV": 0.48, "density_g_per_cm3": 6.86, "volume_Å3_per_atom": 12.17, "magnetic_order": "ferrimagnetic", "kind_of_order_is_decided_in_this_method": true, "net_moment_μB_per_formula_unit": 4.0, "formation_energy_with_spin_orbit_eV_per_atom": -2.067, "band_gap_with_spin_orbit_eV": 0.43, "dimensions_of_bonding": 3, "is_polar": false, "nearest_neighbours_Å": {"Te–O": 1.93, "Fe–O": 2.02, "Yb–O": 2.27}, "neighbours": {"Yb": "6 O at 2.27 Å [YbO₆ octahedron]", "Fe": "6 O at 2.02 Å [FeO₆ octahedron, angles 80 to 95°]", "Te": "6 O at 1.93 Å [TeO₆ octahedron, angles 84 to 92°]", "O": "1 Te at 1.93 Å, 1 Fe at 2.02 Å (Te–O–Fe 98°) and 1 Yb at 2.27 Å"}, "shortest_distances_of_other_pairs_Å": {"Yb–Fe": 3.81}, "lowest_mixture_of_other_formulas": [{"formula": "Fe2TeO6", "space_group": "P4_2/mnm", "share_of_atoms": 0.5, "formation_energy_eV_per_atom": -1.507, "structure_is_from": "the Materials Project"}, {"formula": "Yb2TeO6", "space_group": "P321", "share_of_atoms": 0.5, "formation_energy_eV_per_atom": -2.622, "structure_is_from": "the Materials Project"}], "energy_above_that_mixture_meV_per_atom": 2}, "notes_on_the_results": {"notes": ["Through its 6 O, Yb shares corners with 6 Fe and 6 Te. Through its 6 O, Fe shares edges with 3 Te, and corners with 6 Yb. Through its 6 O, Te shares edges with 3 Fe, and corners with 6 Yb.", "The relaxed crystal is itself among the listed phases, one built by analogy with a form of LaFeTeO₆.", "Occupations of the d shells' natural orbitals, out of 1 for each spin, with U = 2.5 eV on Fe: Fe, majority 1.00 × 3, 0.99 × 2 and minority 0.26 × 2, 0.08 × 3.", "The electrons with a U may settle in several states, and this is the lowest that a search found in this cell.", "The band gap is direct, at Γ. Both edges of the gap belong to the majority spin.", "Spin–orbit coupling changes the gap by at most a third, and on average narrows the direct gaps by under a third of the least one, so the bands are taken not to be inverted by it."]}, "run_times": {"relaxation_and_ground_state": ["The learned potential PET-OMat, first guess at the structure, which DFT may not use (18 atoms): 10 s on 4 vCPUs (AMD EPYC).", "r²SCAN+U single point, 12 runs (18 atoms): from 37 s (32 k-points, spin-polarised, light settings) to 9.5 min (75 k-points, spin-polarised, light settings) on 4 vCPUs (Intel Xeon), summing to 28 min.", "r²SCAN+U single point, 6 runs (spin-polarised): from 55 s (18 atoms, 196 k-points) to 9.4 min (36 atoms, 128 k-points) on 16 vCPUs (Intel Xeon), summing to 17 min.", "r²SCAN+U search for the lowest filling of the orbitals, 3 runs (18 atoms, spin-polarised, light settings): from 46 s (12 k-points) to 1.9 min (18 k-points) on 4 vCPUs (Intel Xeon), summing to 4.5 min.", "r²SCAN+U relaxation, 3 runs (18 atoms, spin-polarised): from 56 s (108 k-points, 5 steps) to 2.8 min (108 k-points, 6 steps) on 16 vCPUs, summing to 5.3 min.", "r²SCAN+U relaxation (36 atoms, 54 k-points, spin-polarised, 6 steps): 26 min on 32 vCPUs (Intel Xeon).", "r²SCAN+U relaxation, with its SCF unconverged (36 atoms, 54 k-points, spin-polarised): 9.0 min on 16 vCPUs (Intel Xeon).", "r²SCAN+U single point with band energies, 2 runs (18 atoms, 256 k-points, spin-polarised): 81 s (bands at 3 k-points) and 86 s (bands at 72 k-points) on 16 vCPUs (Intel Xeon).", "r²SCAN+U single point with band energies (18 atoms, 75 k-points, bands at 12 k-points, spin-polarised): 2.4 min on 4 vCPUs (Intel Xeon).", "r²SCAN+U+SOC single point with band energies, 2 runs (18 atoms, 75 k-points): 3.0 min (bands at 12 k-points) and 4.7 min (with a search for the band edges over many further k-points) on 16 vCPUs (Intel Xeon).", "Together these used 27 vCPU-hours."]}}